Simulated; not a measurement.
{"material": "Ca(111) on ZrO₂(001) (tetragonal zirconia structure)", "family": "metal films on ceramics with which they would react", "design": {"metal": "Ca(111)", "substrate": "t-ZrO2(001)"}, "interface": "Ca(111) on ZrO₂(001) (tetragonal zirconia structure)", "metal_structure": "fcc", "model": "A clean film on a clean face, at 0 K. It is strained to a common cell with at least six of its atoms to a layer, and never to a smaller one or a multiple of that, even where the two lattices match, so it usually meets the face at many different sites. The work of adhesion is the work to part them, or twice the metal's surface energy if that is less. The contact angle follows from it by the Young–Dupré equation.", "method": "r²SCAN+rVV10 with PAW at 450 eV, in the DFT code. The learned potential PET-MAD searched for the face's reconstruction and the film's placing, and DFT relaxed the lowest that it found, with the ceramic's lower half held and the film's outer layers rigid. There is no dipole correction. The metal's surface energy is for the film's own strain, by r²SCAN+rVV10, with its own PAW datasets and a smooth cutoff centred on 300 eV. The crystal was strained in the plane as the film is, and its planes' spacing was relaxed. A slab of eight such planes, with one cell in the plane and so no room to reconstruct, was relaxed along its normal, and counted from that crystal. Left free, its planes had moved sideways by under 0.5 Å. With no strain that method gives 0.56 J/m², against 0.56 at 450 eV in the DFT code. Each material's crystal, the ceramic's surface energy and an insulator's band edges were calculated once beforehand, and aren't among this design's timed runs. The crystals and edges are from the DFT code, and a surface energy whose method isn't given above is from the DFT code.", "check_against_measurements": {"summary": "This method failed its check. On 45 pairs that would react, changes in the work of adhesion were 1.3 J/m² from those of liquid drops, mostly read at second hand, where 0.45 was allowed and predicting none gives 0.94. Under half of the large changes had the right sign. The drops' works were divided by 0.78, for temperature. A real drop lies on the products of its reaction, while this film lies on the unreacted crystal. The angle was not scored, and the height and any barrier are unchecked.", "properties": {}}, "warnings": ["A barrier below about 1 eV may be no barrier at all, since r²SCAN's Fermi level stops near its own conduction edge, which lies up to 0.8 eV below HSE06's."], "caution": "Some of these results are doubtful; see the notes after them.", "work_of_adhesion_J_per_m2": 1.0, "work_to_part_J_per_m2": 1.48, "work_to_part_before_sides_relax_J_per_m2": 1.62, "work_to_part_by_PET_MAD_J_per_m2": 1.49, "given_back_as_sides_relax_J_per_m2": {"film": 0.05, "ceramic": 0.09}, "contact_angle_degrees": 0, "metal_surface_energy_J_per_m2": 0.5, "ceramic_surface_energy_mean_of_both_faces_J_per_m2": 1.67, "first_layer_above_highest_ceramic_atom_angstrom": 1.83, "first_layer_to_nearest_ceramic_atom": {"Ca–O": {"least_angstrom": 2.17, "mean_angstrom": 2.22, "film_atoms": 7, "film_atoms_near_the_least": 7, "near_means_within_angstrom": 0.35}, "Ca–Zr": {"least_angstrom": 3.56, "mean_angstrom": 3.61, "film_atoms": 7, "film_atoms_near_the_least": 7, "near_means_within_angstrom": 0.35}}, "in_the_top_angstrom_of_a_cell_of_the_bare_face": "1 O and 1 Zr", "area_angstrom2": 103.3, "film_principal_strains": [0.0577, 0.0468], "angle_as_laid_between_film_shortest_in_plane_bond_and_face_shortest_repeat_degrees": 0.0, "k_mesh": [4, 2, 1], "electron_barrier_with_HSE06_edges_eV": 0.64, "ceramic_HSE06_gap_on_its_mesh_eV": 5.71, "barrier_range_over_the_middle_atoms_eV": 0.22, "barrier_definition": "The bulk's HSE06 conduction edge, lined up on the electrostatic potential at the slab's middle atoms, less the slab's r²SCAN+rVV10 Fermi level. The range is the span of those atoms' line-ups. That span is between single sites of a thin, relaxed slab, and isn't the mean's error. In 173 test designs the innermost atoms alone moved the mean by at most about 0.25 eV.", "bulk_HSE06_and_r2SCAN_edges_seconds_on_16_CPUs": 43, "structure_relaxed_by_PET_MAD": {"cell_angstrom": [[-7.187, 0.0, 0.0], [-3.593, -14.374, 0.0], [0.0, 0.0, 32.353]], "elements": ["O", "O", "O", "O", "O", "O", "O", "O", "Zr", "Zr", "Zr", "Zr", "Zr", "Zr", "Zr", "Zr", "O", "O", "O", "O", "O", "O", "O", "O", "O", "O", "O", "O", "O", "O", "O", "O", "Zr", "Zr", "Zr", "Zr", "Zr", "Zr", "Zr", "Zr", "O", "O", "O", "O", "O", "O", "O", "O", "O", "O", "O", "O", "O", "O", "O", "O", "Zr", "Zr", "Zr", "Zr", "Zr", "Zr", "Zr", "Zr", "O", "O", "O", "O", "O", "O", "O", "O", "O", "O", "O", "O", "O", "O", "O", "O", "Zr", "Zr", "Zr", "Zr", "Zr", "Zr", "Zr", "Zr", "O", "O", "O", "O", "O", "O", "O", "O", "Ca", "Ca", "Ca", "Ca", "Ca", "Ca", "Ca", "Ca", "Ca", "Ca", "Ca", "Ca", "Ca", "Ca", "Ca", "Ca", "Ca", "Ca", "Ca", "Ca", "Ca", "Ca", "Ca", "Ca", "Ca", "Ca", "Ca", "Ca"], "positions_angstrom": [[-5.426, -10.782, 5.5], [-5.426, -7.189, 5.5], [-5.426, -3.595, 5.5], [-9.019, -10.782, 5.5], [-1.832, -7.189, 5.5], [-1.832, -3.595, 5.5], [-1.832, -0.002, 5.5], [-5.426, -0.002, 5.5], [-7.224, -10.782, 6.444], [-7.224, -7.189, 6.444], [-7.224, -3.595, 6.444], [-3.631, -10.782, 6.444], [-3.631, -7.189, 6.444], [-3.631, -3.595, 6.444], [-3.631, -0.002, 6.444], [-0.037, -0.002, 6.444], [-7.218, -8.985, 7.387], [-7.218, -5.392, 7.387], [-7.218, -1.798, 7.387], [-3.624, -8.985, 7.387], [-3.624, -5.392, 7.387], [-3.624, -1.798, 7.387], [-7.218, -12.579, 7.387], [-3.624, -12.579, 7.387], [-5.412, -10.782, 8.101], [-5.412, -7.188, 8.101], [-5.412, -3.595, 8.101], [-9.006, -10.782, 8.101], [-1.818, -7.188, 8.101], [-1.818, -3.595, 8.101], [-1.818, -0.001, 8.101], [-5.412, -0.001, 8.101], [-5.389, -8.985, 9.085], [-5.389, -5.391, 9.085], [-5.389, -1.798, 9.085], [-8.983, -8.985, 9.085], [-1.796, -5.391, 9.085], [-1.796, -1.798, 9.085], [-5.389, -12.578, 9.085], [-8.983, -12.578, 9.085], [-7.187, -8.984, 10.118], [-7.187, -5.39, 10.118], [-7.187, -1.797, 10.118], [-3.594, -8.984, 10.118], [-3.594, -5.39, 10.118], [-3.594, -1.797, 10.118], [-7.187, -12.577, 10.118], [-3.594, -12.577, 10.118], [-5.404, -10.781, 10.782], [-5.4, -7.191, 10.743], [-5.399, -3.593, 10.744], [-8.985, -10.782, 10.766], [-1.806, -7.194, 10.755], [-1.806, -3.593, 10.745], [-1.807, 0.002, 10.756], [-5.398, 0.003, 10.762], [-7.185, -10.794, 11.731], [-7.18, -7.204, 11.689], [-7.183, -3.596, 11.688], [-3.583, -10.796, 11.702], [-3.593, -7.218, 11.696], [-3.588, -3.609, 11.688], [-3.586, -0.011, 11.702], [-7.185, 0.001, 11.703], [-7.366, -8.985, 12.765], [-7.374, -5.402, 12.723], [-7.369, -1.8, 12.728], [-3.779, -9.015, 12.738], [-3.773, -5.41, 12.72], [-3.778, -1.813, 12.735], [-7.364, -12.601, 12.769], [-3.784, -12.577, 12.742], [-5.649, -10.793, 13.502], [-5.586, -7.202, 13.41], [-5.614, -3.609, 13.414], [-9.177, -10.793, 13.463], [-2.037, -7.202, 13.434], [-2.011, -3.604, 13.425], [-2.003, -0.016, 13.445], [-5.626, -0.008, 13.444], [-5.528, -8.981, 14.346], [-5.514, -5.408, 14.287], [-5.524, -1.809, 14.305], [-9.118, -8.989, 14.346], [-1.923, -5.409, 14.299], [-1.931, -1.816, 14.327], [-5.52, -12.603, 14.358], [-9.109, -12.592, 14.35], [-7.332, -8.984, 15.453], [-7.311, -5.549, 15.327], [-7.318, -1.965, 15.333], [-3.736, -8.942, 15.333], [-3.742, -5.219, 15.322], [-3.75, -1.675, 15.351], [-7.332, -12.58, 15.463], [-3.724, -12.594, 15.34], [-7.346, -6.936, 17.087], [-10.865, -4.462, 17.373], [-7.325, -2.327, 17.487], [-7.325, -10.751, 17.066], [-10.916, -8.704, 17.505], [-14.506, -14.588, 17.091], [-10.909, -12.69, 17.524], [-9.645, -6.563, 20.473], [-6.087, -4.582, 20.458], [-9.692, -2.432, 20.499], [-9.624, -10.683, 20.52], [-13.292, -8.669, 20.463], [-9.627, -14.793, 20.516], [-13.29, -12.726, 20.473], [-12.046, -6.591, 23.649], [-8.452, -4.538, 23.649], [-4.859, -2.484, 23.649], [-12.046, -10.698, 23.649], [-8.452, -8.645, 23.649], [-12.046, -14.805, 23.649], [-8.452, -12.752, 23.649], [-7.255, -6.591, 26.853], [-10.848, -4.538, 26.853], [-7.255, -2.484, 26.853], [-7.255, -10.698, 26.853], [-10.848, -8.645, 26.853], [-14.442, -14.805, 26.853], [-10.848, -12.752, 26.853]]}, "structure_relaxed_by_DFT": {"cell_angstrom": [[-7.187, 0.0, 0.0], [-3.593, -14.374, 0.0], [0.0, 0.0, 32.353]], "elements": ["O", "O", "O", "O", "O", "O", "O", "O", "Zr", "Zr", "Zr", "Zr", "Zr", "Zr", "Zr", "Zr", "O", "O", "O", "O", "O", "O", "O", "O", "O", "O", "O", "O", "O", "O", "O", "O", "Zr", "Zr", "Zr", "Zr", "Zr", "Zr", "Zr", "Zr", "O", "O", "O", "O", "O", "O", "O", "O", "O", "O", "O", "O", "O", "O", "O", "O", "Zr", "Zr", "Zr", "Zr", "Zr", "Zr", "Zr", "Zr", "O", "O", "O", "O", "O", "O", "O", "O", "O", "O", "O", "O", "O", "O", "O", "O", "Zr", "Zr", "Zr", "Zr", "Zr", "Zr", "Zr", "Zr", "O", "O", "O", "O", "O", "O", "O", "O", "Ca", "Ca", "Ca", "Ca", "Ca", "Ca", "Ca", "Ca", "Ca", "Ca", "Ca", "Ca", "Ca", "Ca", "Ca", "Ca", "Ca", "Ca", "Ca", "Ca", "Ca", "Ca", "Ca", "Ca", "Ca", "Ca", "Ca", "Ca"], "positions_angstrom": [[-5.426, -10.782, 5.5], [-5.426, -7.189, 5.5], [-5.426, -3.595, 5.5], [-9.019, -10.782, 5.5], [-1.832, -7.189, 5.5], [-1.832, -3.595, 5.5], [-1.832, -0.002, 5.5], [-5.426, -0.002, 5.5], [-7.224, -10.782, 6.444], [-7.224, -7.189, 6.444], [-7.224, -3.595, 6.444], [-3.631, -10.782, 6.444], [-3.631, -7.189, 6.444], [-3.631, -3.595, 6.444], [-3.631, -0.002, 6.444], [-0.037, -0.002, 6.444], [-7.218, -8.985, 7.387], [-7.218, -5.392, 7.387], [-7.218, -1.798, 7.387], [-3.624, -8.985, 7.387], [-3.624, -5.392, 7.387], [-3.624, -1.798, 7.387], [-7.218, -12.579, 7.387], [-3.624, -12.579, 7.387], [-5.412, -10.782, 8.101], [-5.412, -7.188, 8.101], [-5.412, -3.595, 8.101], [-9.006, -10.782, 8.101], [-1.818, -7.188, 8.101], [-1.818, -3.595, 8.101], [-1.818, -0.001, 8.101], [-5.412, -0.001, 8.101], [-5.389, -8.985, 9.085], [-5.389, -5.391, 9.085], [-5.389, -1.798, 9.085], [-8.983, -8.985, 9.085], [-1.796, -5.391, 9.085], [-1.796, -1.798, 9.085], [-5.389, -12.578, 9.085], [-8.983, -12.578, 9.085], [-7.187, -8.984, 10.118], [-7.187, -5.39, 10.118], [-7.187, -1.797, 10.118], [-3.594, -8.984, 10.118], [-3.594, -5.39, 10.118], [-3.594, -1.797, 10.118], [-7.187, -12.577, 10.118], [-3.594, -12.577, 10.118], [-5.399, -10.779, 10.73], [-5.397, -7.189, 10.713], [-5.394, -3.593, 10.718], [-8.984, -10.78, 10.73], [-1.8, -7.188, 10.721], [-1.801, -3.592, 10.72], [-1.804, 0.005, 10.717], [-5.393, 0.003, 10.721], [-7.188, -10.775, 11.741], [-7.186, -7.179, 11.718], [-7.187, -3.58, 11.723], [-3.591, -10.776, 11.723], [-3.595, -7.194, 11.723], [-3.593, -3.598, 11.723], [-3.593, 0.003, 11.721], [-7.188, 0.015, 11.723], [-7.233, -8.971, 12.739], [-7.234, -5.385, 12.711], [-7.236, -1.784, 12.705], [-3.638, -8.99, 12.709], [-3.641, -5.393, 12.706], [-3.639, -1.795, 12.713], [-7.232, -12.579, 12.74], [-3.639, -12.564, 12.709], [-5.463, -10.777, 13.395], [-5.43, -7.178, 13.359], [-5.45, -3.58, 13.379], [-9.028, -10.774, 13.415], [-1.87, -7.186, 13.393], [-1.852, -3.598, 13.389], [-1.84, -0.002, 13.371], [-5.46, 0.012, 13.389], [-5.466, -8.97, 14.313], [-5.444, -5.382, 14.298], [-5.439, -1.772, 14.324], [-9.052, -8.977, 14.367], [-1.847, -5.406, 14.337], [-1.852, -1.799, 14.312], [-5.461, -12.584, 14.32], [-9.047, -12.567, 14.36], [-7.215, -8.991, 15.424], [-7.213, -5.533, 15.321], [-7.246, -1.943, 15.3], [-3.696, -8.93, 15.293], [-3.67, -5.204, 15.303], [-3.638, -1.644, 15.327], [-7.22, -12.568, 15.429], [-3.684, -12.605, 15.293], [-7.279, -6.924, 17.071], [-10.817, -4.535, 17.378], [-7.242, -2.465, 17.413], [-7.274, -10.762, 16.999], [-10.817, -8.68, 17.449], [-14.452, -14.586, 17.061], [-10.812, -12.737, 17.458], [-9.567, -6.577, 20.424], [-6.044, -4.626, 20.402], [-9.645, -2.416, 20.42], [-9.519, -10.701, 20.428], [-13.214, -8.694, 20.415], [-9.554, -14.825, 20.429], [-13.215, -12.729, 20.412], [-12.0, -6.594, 23.524], [-8.407, -4.54, 23.524], [-4.813, -2.487, 23.524], [-12.0, -10.701, 23.524], [-8.407, -8.647, 23.524], [-12.0, -14.808, 23.524], [-8.407, -12.754, 23.524], [-7.209, -6.594, 26.727], [-10.802, -4.54, 26.727], [-7.209, -2.487, 26.727], [-7.209, -10.701, 26.727], [-10.802, -8.647, 26.727], [-14.396, -14.808, 26.727], [-10.802, -12.754, 26.727]]}, "work_of_adhesion_is_capped": "The calculated work to part is larger than the metal's own work of cohesion, so the work of adhesion is the latter. The work to part is the interface's, and a margin of under about 0.1 J/m² doesn't settle which would break first.", "notes_on_the_results": {"warnings": ["To fit the cell, the film's area is enlarged by over 5%. The metal's surface energy is that strained film's. The comparison with measurements used unstrained ones, so it doesn't test this one.", "The work to part, the contact angle and any cap on the work of adhesion are the strained film's too. A thick film or a drop would shed the strain, and its values would need a less strained cell.", "By PET-MAD's energies of known phases, these two would react, by 0.32 eV an atom. This is their contact before any new phase has grown."]}, "run_times": ["search of a film's placings with PET-MAD (124 atoms): 110 s on 16 vCPUs (AMD EPYC).", "r²SCAN+rVV10 relaxation of a slab, 5 runs (28 to 124 atoms): 43 to 467 s each on 16 vCPUs (AMD EPYC, Intel Xeon).", "r²SCAN+rVV10 levels of a slab (124 atoms): 76 s on 16 vCPUs (AMD EPYC).", "r²SCAN+rVV10 relaxation of a metal's crystal and slab, 4 runs (8 atoms): 15 to 36 s each on 16 vCPUs (AMD EPYC, Intel Xeon)."]}